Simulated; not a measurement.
{"formula": "Ca5Si3", "space_group": "I4/mcm", "property": "orbital make-up of the electronic states", "method": {"name": "r²SCAN, with Löwdin's projections of the states", "program": "our DFT code", "known_error": "In our tests on 61 crystals, our DFT code and VASP agreed within 0.05 eV on a centre and 1 point on a share nine times in ten, but another choice of orbitals often changes a share by 10 to 60% of itself, and typically moves a centre by 0.1 eV, or by 0.3 for an early metal's d and 0.7 for a metal's p."}, "notes": ["Our DFT code projects the states on free atoms' orbitals, made orthogonal by Löwdin's method, and our own script averages over energy, so counts and shares are approximate.", "A shell's centre is the mean energy of the middle 80% of its filled states, over all its element's atoms, and its marks are the means around their 10% and 90% points. Its count includes its share of the bonds, so a formally empty shell has one too.", "Energies are from the Fermi level, and states are counted down to −17 eV. A shell may have gaps between its marks, so its centre is a mean and needn't be a level. Weight in a distant band can pull a mark far out, and the centre too.", "Densities of states are of both spins, and are converged to about 5%, except beside narrow peaks and in dips. Those at the Fermi level are averaged over about 0.1 eV, so beside a steep edge they take in its tail.", "The rest of the states lies in shells that aren't named, such as most elements' outer s, or in no orbital, as between the atoms. Most metals' empty p shells aren't projected on, so their neighbours' counts and shares take in part of that weight.", "The empty d shell of Ca is projected on for the shares, and not for the counts.", "The d shell of Ca is wide enough to take in part of the neighbours' states, so its weight at the Fermi level can be too high."], "caution": "Some of these results are doubtful; see the notes after them.", "structure": {"cell": {"a": 7.644, "c": 14.761}, "sites": [["Ca", "4c", 0, 0, 0], ["Ca", "16l", 0.181, 0.681, 0.1391], ["Si", "4a", 0, 0, 0.25], ["Si", "8h", 0.3878, 0.8878, 0]], "relaxed_in": "r²SCAN", "starting_structure": "a measured one from the Crystallography Open Database"}, "values": {"filled_shells": {"Si 3p": {"electrons_per_atom": 4.2, "centre_eV": -1.39, "lower_mark_eV": -3.2, "upper_mark_eV": -0.2}}, "states_at_the_fermi_level_per_eV_per_atom": 0.25, "mean_states_per_eV_per_atom_in_ranges_from_the_fermi_level": {"−1.5 to 0 eV": 0.81, "−0.3 to 0 eV": 0.97, "0 to 0.3 eV": 0.1, "0 to 1.5 eV": 0.31}, "shares_at_the_fermi_level_percent": {"Si 3p": 53, "Ca 3d": 40, "the rest": 6}, "states_at_the_fermi_level_per_eV_per_atom_of_its_element": {"Ca 3d": 0.16, "Si 3p": 0.35}}, "ground_state": {"method": "r²SCAN", "program": "our DFT code", "energy_above_hull_meV_per_atom": 0, "magnetic_order": "none"}, "notes_on_the_results": {"notes": ["Averaged over about 0.1 eV, the curve that gives the ranges' means has 0.579 at its own Fermi level, so the figures at the Fermi level depend much on how the states are smeared and sampled.", "Within 1.5 eV of the Fermi level the density of states, per eV and atom and averaged over about 0.1 eV, is highest (1.17) at −0.10 eV. It stays above half of that from −0.28 to −0.03 eV. Within 1.5 eV of the Fermi level it is lowest (0.099) at +0.15 eV."]}, "run_times": {"this_property": ["Our DFT code, r²SCAN single point with density of states, 2 runs (16 atoms, 6×6×6 k-mesh, 10×10×10 k-mesh for the density of states): 18 to 32 s each on 16 vCPUs (AMD EPYC).", "Of these, the runs added for the analysis of the shells used 8.5 vCPU-minutes.", "Of these, the runs added for the analysis of the Fermi level used 4.8 vCPU-minutes."]}}